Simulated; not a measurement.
{"formula": "Tb4Ni10Ga21", "space_group": "C2/m", "property": "electric field gradients and quadrupole couplings", "method": {"name": "r²SCAN", "program": "our DFT code", "known_error": "In our tests on 74 crystals, 83 quadrupole couplings of various elements lay typically 10% from the measured ones, and within 25% four times in five, though small ones can be far off."}, "notes": ["The gradients are for atoms at rest. Vzz is the tensor's principal value of largest size. A coupling is the size of eQVzz/h, for the isotope's tabulated quadrupole moment Q (Stone, IAEA, INDC(NDS)-0833, 2021). A site's number counts its element's sites in the structure's order.", "In our tests on five metals of lanthanides with 4f in the core, each relaxed in both codes, our DFT code's and VASP's gradients at atoms other than the lanthanide and Pt differed by up to a quarter, and small ones and their asymmetries by more.", "Any hyperfine field from the 4f moments of Tb is left out.", "The remaining notes are on the crystal's structure and ground state.", "Tb is calculated as trivalent, with its 4f electrons held in the core, so their moment and levels are left out. Its PAW file is pslibrary's, regenerated with an added f projector that was set by agreement with VASP."], "caution": "Some of these results are doubtful; see the notes after them.", "structure": {"cell": {"a": 20.777, "b": 4.058, "c": 15.293, "beta": 124.87}, "sites": [["Tb", "4i", 0.271, 0, 0.6775], ["Tb", "4i", 0.3806, 0, 0.1672], ["Ni", "4i", 0.0013, 0, 0.6846], ["Ni", "4i", 0.153, 0, 0.3898], ["Ni", "4i", 0.2511, 0, 0.8856], ["Ni", "4i", 0.3687, 0, 0.3965], ["Ni", "4i", 0.4761, 0, 0.8942], ["Ga", "2a", 0, 0, 0], ["Ga", "4i", 0.0399, 0, 0.8689], ["Ga", "4i", 0.1016, 0, 0.4985], ["Ga", "4i", 0.1128, 0, 0.204], ["Ga", "4i", 0.1259, 0, 0.6937], ["Ga", "4i", 0.2033, 0, 0.0035], ["Ga", "4i", 0.2529, 0, 0.2061], ["Ga", "4i", 0.2996, 0, 0.4973], ["Ga", "4i", 0.3832, 0, 0.9471], ["Ga", "4i", 0.4347, 0, 0.7042], ["Ga", "4i", 0.4949, 0, 0.4102]], "relaxed_in": "r²SCAN", "starting_structure": "a calculated one from the Materials Project"}, "values": {"sites": {"Tb1": {"Vzz_1e21_V_per_m2": null}, "Tb2": {"Vzz_1e21_V_per_m2": null}, "Ni1": {"Vzz_1e21_V_per_m2": -1.82, "asymmetry": 0.18, "isotope": "61Ni", "quadrupole_coupling_size_MHz": 7.14, "highest_NQR_line_MHz": 3.59}, "Ni2": {"Vzz_1e21_V_per_m2": -1.02, "asymmetry": 0.68, "isotope": "61Ni", "quadrupole_coupling_size_MHz": 3.98, "highest_NQR_line_MHz": 2.14}, "Ni3": {"Vzz_1e21_V_per_m2": 1.05, "asymmetry": 0.9, "isotope": "61Ni", "quadrupole_coupling_size_MHz": 4.13, "highest_NQR_line_MHz": 2.33}, "Ni4": {"Vzz_1e21_V_per_m2": -0.79, "asymmetry": 0.42, "isotope": "61Ni", "quadrupole_coupling_size_MHz": 3.09, "highest_NQR_line_MHz": 1.59}, "Ni5": {"Vzz_1e21_V_per_m2": -1.88, "asymmetry": 0.45, "isotope": "61Ni", "quadrupole_coupling_size_MHz": 7.37, "highest_NQR_line_MHz": 3.81}, "Ga1": {"Vzz_1e21_V_per_m2": 8.79, "asymmetry": 0.44, "Vzz_axis": "at 87° to its shortest bond (to Ni)", "isotope": "69Ga", "quadrupole_coupling_size_MHz": 36.4, "highest_NQR_line_MHz": 18.8}, "Ga2": {"Vzz_1e21_V_per_m2": -4.43, "asymmetry": 0.92, "Vzz_axis": "towards a neighbouring Ga", "isotope": "69Ga", "quadrupole_coupling_size_MHz": 18.3, "highest_NQR_line_MHz": 10.4}, "Ga3": {"Vzz_1e21_V_per_m2": -5.96, "asymmetry": 0.68, "Vzz_axis": "towards a neighbouring Ni", "isotope": "69Ga", "quadrupole_coupling_size_MHz": 24.6, "highest_NQR_line_MHz": 13.2}, "Ga4": {"Vzz_1e21_V_per_m2": 4.54, "asymmetry": 0.67, "Vzz_axis": "at 55° to its shortest bond (to Ni)", "isotope": "69Ga", "quadrupole_coupling_size_MHz": 18.8, "highest_NQR_line_MHz": 10.1}, "Ga5": {"Vzz_1e21_V_per_m2": 3.94, "asymmetry": 0.83, "Vzz_axis": "at 80° to its shortest bond (to Ni)", "isotope": "69Ga", "quadrupole_coupling_size_MHz": 16.3, "highest_NQR_line_MHz": 9.04}, "Ga6": {"Vzz_1e21_V_per_m2": 5.99, "asymmetry": 0.41, "Vzz_axis": "along a", "isotope": "69Ga", "quadrupole_coupling_size_MHz": 24.8, "highest_NQR_line_MHz": 12.7}, "Ga7": {"Vzz_1e21_V_per_m2": 7.09, "asymmetry": 0.28, "Vzz_axis": "at 89° to its shortest bond (to Ni)", "isotope": "69Ga", "quadrupole_coupling_size_MHz": 29.3, "highest_NQR_line_MHz": 14.8}, "Ga8": {"Vzz_1e21_V_per_m2": 2.86, "asymmetry": 0.37, "Vzz_axis": "along a", "isotope": "69Ga", "quadrupole_coupling_size_MHz": 11.8, "highest_NQR_line_MHz": 6.04}, "Ga9": {"Vzz_1e21_V_per_m2": -11.3, "asymmetry": 0.96, "Vzz_axis": "towards a neighbouring Ni", "isotope": "69Ga", "quadrupole_coupling_size_MHz": 46.9, "highest_NQR_line_MHz": 26.8}, "Ga10": {"Vzz_1e21_V_per_m2": 3.7, "asymmetry": 0.33, "Vzz_axis": "towards a neighbouring Ni", "isotope": "69Ga", "quadrupole_coupling_size_MHz": 15.3, "highest_NQR_line_MHz": 7.78}, "Ga11": {"Vzz_1e21_V_per_m2": -1.18, "asymmetry": 0.64, "Vzz_axis": "at 80° to its shortest bond (to Ni)", "isotope": "69Ga", "quadrupole_coupling_size_MHz": 4.89, "highest_NQR_line_MHz": 2.61}}}, "ground_state": {"method": "r²SCAN", "program": "our DFT code", "energy_above_hull_meV_per_atom": 13, "magnetic_order_without_4f_moments": "none"}, "notes_on_the_results": {"notes": ["In 10²¹ V/m², Vzz comes out as +8.96 (asymmetry 0.63) at Tb1 and +11.9 (asymmetry 0.34) at Tb2. That isn't given as a value, since the 4f electrons are frozen as a round shell, which leaves out their own gradient.", "At Ga11, a coarser mesh of k-points changes the gradient by 9%.", "By Löwdin's projections, Ga1's p orbital along the axis of Vzz holds 0.64 electrons, and the two across it 0.82 each on average; Ga7's p orbital along the axis of Vzz holds 0.67 electrons, and the two across it 0.81 each on average; Ga9's p orbital along the axis of Vzz holds 0.83 electrons, and the two across it 0.60 each on average. These counts move charge from anions to cations, so they compare only between sites with like neighbours, and to about 0.03 electron. In our tests such counts followed large changes of a gradient, but not always those of about 10%.", "The gradient at Ni1, Ni2, Ni3, Ni4 and Ni5 is less sure than the known error says. In our repeats of gradients over 0.3 × 10²¹ V/m² that passed our other checks, our DFT code's and VASP's sizes differed by over a quarter at 17 of 48 sites of Ni and 12 of 44 of Ir, against 4% of all others.", "At Ni1, Ni2, Ni3, Ni4 and Ni5, a coarser mesh of k-points may change the gradient by up to a quarter, or by 0.04 × 10²¹ V/m² where it is small.", "Where the asymmetry is near 1, Vzz's sign and axis say little."]}, "run_times": {"this_property": ["Our DFT code, r²SCAN single point with electric field gradients, 2 runs (35 atoms): 64 s (120 k-points) and 3.0 min (225 k-points) on 16 vCPUs.", "Our DFT code, r²SCAN single point (35 atoms, 192 k-points): 1.8 min on 16 vCPUs (AMD EPYC).", "Together these used 94 vCPU-minutes."]}}